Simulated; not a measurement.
{"material": "HfRh on GaN(10-10)", "family": "contacts to nitride semiconductors", "design": {"semiconductor": "GaN", "face": "(10-10)", "contact": "HfRh"}, "name": "HfRh on GaN(10-10)", "semiconductor": "GaN", "semiconductor_face": "(10-10)", "contact": "HfRh", "contact_structure": "relaxed from COD 1522742", "contact_space_group": "Pm-3m", "spin": "none, so any magnetic order is left out", "terminating_element": null, "segregated_element": null, "method": "Periodic cells of alternating semiconductor and contact, each with two interfaces and its own orientation of the contact, which takes the strain. The learned potential PET-MAD chose each cell's endings and arrangement. Our DFT code then relaxed all but the semiconductor's middle in r²SCAN (PAW, 480 eV). A barrier joins r²SCAN's Fermi level to the bulk's HSE06 band edges through the electrostatic potential in that middle, with spin–orbit coupling in the valence edge. It and the interface energy are means of the cell's two interfaces. The interface energy is against the bulk semiconductor and the strained contact, whose strain energy is the learned potential's, at the chemical potentials given, which are in the middle of any range that is left free, and against the pure element for any added atoms. That with no reservoir has each cell at the potentials that favour it least, of those that the two crystals allow. A relaxation has settled once its forces are under 0.12 eV/Å and the next step promises under 0.03 eV, or once they are under 0.35 eV/Å and two steps have gained under 0.03 eV.", "check_against_measurements": {"summary": "This method failed its comparison with measurements on such contacts. Against published electron barriers of 13 contacts on GaN and AlN, it was 1.16 eV off (root mean square), though studies of n-type and p-type layers differ by more than that among themselves. Within one study, the difference between two contacts was 1.00 eV off, which is worse than the 0.42 eV of predicting none. AlGaN₂, BN, most compounds and interface energies are unchecked. That comparison came before the search was made to favour stoichiometric faces, and a rerun of most of its cases was still worse than predicting none. The calculated gaps of GaN and AlN are 3.15 and 5.61 eV, against a measured 3.43 (Liu et al., MRS Proceedings) and 6.02 (Physical Review B 82, 075208, 2010). So these values are this method's, and aren't known to be a real contact's.", "properties": {}}, "notes": ["every interface is clean and at 0 K; the search lets the outer 3 to 4 Å of each crystal mix, which for a reactive metal can take up most or all of the contact, as that may be only 11 Å thick", "the search is short and can miss the lowest arrangement, and the barriers have no image lowering or band bending", "the k-mesh is shifted to leave out the zone's centre, so states at a band's very edge aren't sampled; a negative barrier means that the Fermi level lies in the band, and its size is rough", "VASP supplied the band edges' small steps from the k-mesh to the true extrema, and the spin–orbit shift", "in choosing the cells, any more or less N than a stoichiometric face has was priced at whichever end of the semiconductor's range of chemical potentials favours it least"], "caution": "Some of these results are doubtful; see the notes after them.", "electron_barrier_eV": 0.62, "hole_barrier_eV": 2.53, "hse06_band_gap_eV": 3.15, "interface_energy_J_per_m2": -0.23, "interface_energy_with_no_reservoir_J_per_m2": 0.8, "values_are": "means over the cells", "cells_without_a_result": 0, "barrier_standard_error_eV": 0.27, "barrier_standard_error_is": "from the 0.27 eV by which such a contact's cells usually scatter", "chemical_potentials_against_the_elements_eV": {"Ga": -0.65, "N": -0.65, "Hf": -0.87, "Rh": -0.87}, "cells": [{"contact_face": "(100)", "contact_strains_percent": [6.4, -2.0], "area_angstrom2": 66.2, "formula": "Ga56Hf30N61Rh24", "electron_barrier_eV": 0.62, "hole_barrier_eV": 2.53, "interface_energy_J_per_m2": -0.23, "rough_electron_barriers_at_the_semiconductors_upper_and_lower_faces_from_the_field_in_its_middle_eV": [0.74, 0.5], "k_mesh": [4, 4, 1], "largest_force_eV_per_angstrom": 0.043, "relaxation_settled": true, "thickest_mixed_layer_angstrom": 1.8, "contact_atoms": 54, "contact_atoms_over_3.6_angstrom_from_the_semiconductors": 29, "structure_from_the_learned_potential": {"lattice_angstrom": [[6.377, 0.0, 0.0], [0.0, 10.388, 0.0], [-2.909, 2.246, 34.999]], "species": ["Hf", "Hf", "Hf", "Hf", "Hf", "Hf", "Rh", "Rh", "Rh", "Rh", "Rh", "Rh", "Hf", "Ga", "Hf", "Hf", "N", "Hf", "Hf", "Hf", "Ga", "N", "N", "N", "N", "N", "N", "N", "Ga", "Ga", "Ga", "Ga", "N", "Ga", "Ga", "Ga", "N", "N", "N", "N", "Ga", "N", "N", "N", "N", "Ga", "Ga", "Ga", "Ga", "Ga", "N", "Ga", "N", "Ga", "N", "Ga", "N", "Ga", "N", "Ga", "N", "Ga", "N", "Ga", "N", "Ga", "N", "Ga", "N", "Ga", "N", "Ga", "N", "Ga", "N", "Ga", "N", "Ga", "N", "Ga", "N", "Ga", "N", "Ga", "N", "Ga", "N", "Ga", "N", "Ga", "N", "Ga", "N", "Ga", "N", "Ga", "N", "Ga", "N", "Ga", "N", "Ga", "N", "Ga", "N", "Ga", "N", "Ga", "N", "Ga", "N", "Ga", "N", "Ga", "Ga", "N", "N", "N", "N", "Ga", "Ga", "Ga", "Ga", "Ga", "Ga", "N", "N", "N", "N", "N", "N", "N", "N", "Ga", "Ga", "Hf", "Hf", "Hf", "Hf", "Hf", "Hf", "Rh", "Rh", "Rh", "Rh", "Rh", "Rh", "Hf", "Hf", "Hf", "Hf", "Hf", "Hf", "Rh", "Rh", "Rh", "Rh", "Rh", "Rh", "Hf", "Hf", "Hf", "Hf", "Hf", "Hf", "Rh", "Rh", "Rh", "Rh", "Rh", "Rh"], "cartesian_positions_angstrom": [[1.236, 4.764, -15.14], [4.416, 1.434, -15.03], [1.279, 1.152, -14.974], [3.41, 8.755, -14.929], [0.193, 8.08, -14.919], [4.519, 5.138, -14.803], [6.035, 3.109, -13.838], [2.636, 6.485, -13.776], [2.814, 3.112, -13.792], [5.881, 10.23, -13.308], [0.027, 5.936, -12.827], [2.933, 0.228, -12.671], [4.702, 7.806, -12.286], [4.462, 2.334, -12.094], [1.604, 8.32, -12.105], [1.198, 2.236, -11.952], [3.048, 6.602, -11.72], [1.588, 5.407, -10.587], [4.749, 5.237, -10.532], [4.799, 0.051, -10.381], [1.741, 10.404, -10.19], [4.743, 3.172, -10.181], [1.572, 3.291, -10.179], [4.794, 8.389, -10.166], [1.566, 8.419, -10.016], [6.332, 5.82, -9.27], [0.085, 0.686, -9.272], [3.182, 5.799, -9.198], [3.155, 2.623, -9.177], [3.191, 7.768, -9.173], [6.351, 7.792, -9.154], [6.359, 2.65, -9.168], [3.249, 0.657, -9.118], [6.369, 5.196, -7.368], [0.022, 10.39, -7.359], [3.182, 5.183, -7.35], [6.365, 8.427, -7.356], [3.178, 3.232, -7.362], [6.369, 3.24, -7.364], [3.196, 8.415, -7.356], [3.207, 10.373, -7.302], [1.583, 5.828, -6.458], [4.78, 5.825, -6.451], [1.6, 0.634, -6.439], [4.81, 0.638, -6.439], [1.594, 7.784, -6.428], [1.592, 2.589, -6.424], [4.775, 2.591, -6.424], [4.78, 7.78, -6.413], [4.789, -0.0, -4.582], [4.782, 8.434, -4.602], [4.784, 5.194, -4.588], [4.781, 3.239, -4.611], [1.593, -0.002, -4.582], [1.593, 8.431, -4.61], [1.592, 5.196, -4.591], [1.592, 3.24, -4.612], [3.188, 7.792, -3.682], [3.188, 5.836, -3.682], [3.188, 2.599, -3.682], [3.188, 0.642, -3.682], [6.377, 7.792, -3.682], [6.377, 5.836, -3.682], [6.377, 2.599, -3.682], [6.377, 0.642, -3.682], [6.377, 0.002, -1.841], [6.377, 8.433, -1.841], [6.377, 5.196, -1.841], [6.377, 3.239, -1.841], [3.188, 0.002, -1.841], [3.188, 8.433, -1.841], [3.188, 5.196, -1.841], [3.188, 3.239, -1.841], [4.783, 7.792, -0.92], [4.783, 5.836, -0.92], [4.783, 2.599, -0.92], [4.783, 0.642, -0.92], [1.594, 7.792, -0.92], [1.594, 5.836, -0.92], [1.594, 2.599, -0.92], [1.594, 0.642, -0.92], [1.594, 0.002, 0.92], [1.594, 8.433, 0.92], [1.594, 5.196, 0.92], [1.594, 3.239, 0.92], [4.783, 0.002, 0.92], [4.783, 8.433, 0.92], [4.783, 5.196, 0.92], [4.783, 3.239, 0.92], [6.377, 7.792, 1.841], [6.377, 5.836, 1.841], [6.377, 2.599, 1.841], [6.377, 0.642, 1.841], [3.188, 7.792, 1.841], [3.188, 5.836, 1.841], [3.188, 2.599, 1.841], [3.188, 0.642, 1.841], [3.188, 0.002, 3.682], [3.188, 8.433, 3.682], [3.188, 5.196, 3.682], [3.188, 3.239, 3.682], [6.377, 0.002, 3.682], [6.377, 8.433, 3.682], [6.377, 5.196, 3.682], [6.377, 3.239, 3.682], [1.595, 7.796, 4.575], [1.594, 5.841, 4.604], [1.595, 2.592, 4.57], [1.594, 0.636, 4.637], [4.783, 7.791, 4.577], [4.782, 5.836, 4.613], [4.783, 2.594, 4.57], [4.782, 0.638, 4.633], [1.594, 5.2, 6.428], [4.782, 5.196, 6.451], [4.782, 3.236, 6.412], [4.783, 8.448, 6.42], [1.595, 3.238, 6.412], [1.595, 8.447, 6.42], [4.783, 10.397, 6.471], [1.596, 10.397, 6.477], [6.378, 7.81, 7.304], [3.19, 7.808, 7.304], [3.191, 2.607, 7.296], [6.376, 2.609, 7.296], [6.372, 5.856, 7.353], [3.19, 5.854, 7.356], [3.192, 0.646, 7.46], [6.375, 0.648, 7.456], [6.375, 3.31, 9.093], [3.195, 3.301, 9.096], [6.378, 8.453, 9.15], [3.194, 8.453, 9.148], [0.206, 5.356, 9.254], [2.981, 5.353, 9.255], [0.007, 0.151, 9.532], [3.201, 0.152, 9.539], [4.786, 7.694, 10.324], [1.599, 7.714, 10.337], [1.596, 2.959, 10.348], [4.788, 3.203, 10.379], [6.299, 5.661, 11.878], [3.221, 5.669, 11.879], [6.323, 1.692, 12.156], [3.198, 1.699, 12.178], [6.35, 8.894, 12.313], [3.164, 8.896, 12.297], [1.554, 3.654, 13.365], [4.739, 3.646, 13.427], [1.566, 7.12, 13.565], [1.57, 0.205, 13.694], [4.758, 7.118, 13.546], [4.761, 0.187, 13.72], [3.156, 1.882, 15.28], [3.155, 8.982, 15.328], [3.151, 5.318, 15.004], [6.344, 1.949, 15.182], [6.36, 9.001, 15.388], [6.347, 5.26, 15.008], [1.605, 0.204, 17.039], [1.524, 7.091, 16.741], [1.579, 3.706, 16.632], [4.801, 0.234, 17.042], [4.757, 7.103, 16.657], [4.721, 3.701, 16.672], [3.087, 2.103, 18.36], [3.11, 8.541, 18.234], [3.133, 5.352, 18.204], [6.345, 2.266, 18.14], [6.299, 8.696, 18.346], [6.32, 5.405, 18.214]]}, "structure_relaxed_in_r2scan": {"lattice_angstrom": [[6.377, 0.0, 0.0], [0.0, 10.388, 0.0], [-3.159, 2.474, 34.988]], "species": ["Hf", "Hf", "Hf", "Hf", "Hf", "Hf", "Rh", "Rh", "Rh", "Rh", "Rh", "Rh", "Hf", "Ga", "Hf", "Hf", "N", "Hf", "Hf", "Hf", "Ga", "N", "N", "N", "N", "N", "N", "N", "Ga", "Ga", "Ga", "Ga", "N", "Ga", "Ga", "Ga", "N", "N", "N", "N", "Ga", "N", "N", "N", "N", "Ga", "Ga", "Ga", "Ga", "Ga", "N", "Ga", "N", "Ga", "N", "Ga", "N", "Ga", "N", "Ga", "N", "Ga", "N", "Ga", "N", "Ga", "N", "Ga", "N", "Ga", "N", "Ga", "N", "Ga", "N", "Ga", "N", "Ga", "N", "Ga", "N", "Ga", "N", "Ga", "N", "Ga", "N", "Ga", "N", "Ga", "N", "Ga", "N", "Ga", "N", "Ga", "N", "Ga", "N", "Ga", "N", "Ga", "N", "Ga", "N", "Ga", "N", "Ga", "N", "Ga", "N", "Ga", "N", "Ga", "Ga", "N", "N", "N", "N", "Ga", "Ga", "Ga", "Ga", "Ga", "Ga", "N", "N", "N", "N", "N", "N", "N", "N", "Ga", "Ga", "Hf", "Hf", "Hf", "Hf", "Hf", "Hf", "Rh", "Rh", "Rh", "Rh", "Rh", "Rh", "Hf", "Hf", "Hf", "Hf", "Hf", "Hf", "Rh", "Rh", "Rh", "Rh", "Rh", "Rh", "Hf", "Hf", "Hf", "Hf", "Hf", "Hf", "Rh", "Rh", "Rh", "Rh", "Rh", "Rh"], "cartesian_positions_angstrom": [[1.504, 4.524, -15.055], [4.759, 0.541, -14.735], [1.554, 0.797, -14.946], [3.169, 8.18, -15.054], [-0.005, 8.02, -14.955], [4.758, 4.69, -15.03], [6.258, 2.757, -14.008], [3.074, 6.068, -13.599], [3.194, 2.765, -14.017], [6.378, 10.503, -12.61], [0.014, 5.994, -12.936], [3.131, 0.107, -12.618], [4.71, 8.044, -12.297], [4.726, 2.362, -12.121], [1.629, 8.212, -12.195], [1.54, 2.357, -12.067], [3.178, 6.615, -11.626], [1.591, 5.489, -10.555], [4.739, 5.349, -10.582], [4.778, 0.104, -10.29], [1.584, 10.404, -10.288], [4.753, 3.233, -10.223], [1.596, 3.366, -10.214], [4.768, 8.456, -10.079], [1.566, 8.393, -10.048], [6.323, 5.862, -9.266], [0.041, 0.706, -9.149], [3.198, 5.83, -9.168], [3.156, 2.656, -9.218], [3.176, 7.809, -9.162], [6.347, 7.836, -9.161], [6.377, 2.672, -9.235], [3.129, 0.692, -9.147], [6.361, 5.218, -7.397], [0.005, 10.411, -7.337], [3.182, 5.2, -7.358], [6.363, 8.449, -7.326], [3.178, 3.25, -7.372], [6.368, 3.267, -7.39], [3.18, 8.449, -7.326], [3.169, 10.408, -7.335], [1.576, 5.843, -6.453], [4.78, 5.845, -6.443], [1.585, 0.658, -6.41], [4.777, 0.656, -6.427], [1.586, 7.799, -6.428], [1.583, 2.609, -6.449], [4.777, 2.607, -6.453], [4.771, 7.801, -6.421], [4.782, 0.006, -4.595], [4.782, 8.438, -4.588], [4.785, 5.198, -4.603], [4.783, 3.242, -4.61], [1.593, 0.003, -4.587], [1.593, 8.435, -4.592], [1.59, 5.2, -4.606], [1.592, 3.244, -4.608], [3.188, 7.792, -3.682], [3.188, 5.836, -3.682], [3.188, 2.599, -3.682], [3.188, 0.642, -3.682], [6.377, 7.792, -3.682], [6.377, 5.836, -3.682], [6.377, 2.599, -3.682], [6.377, 0.642, -3.682], [6.377, 0.002, -1.841], [6.377, 8.433, -1.841], [6.377, 5.196, -1.841], [6.377, 3.239, -1.841], [3.188, 0.002, -1.841], [3.188, 8.433, -1.841], [3.188, 5.196, -1.841], [3.188, 3.239, -1.841], [4.783, 7.792, -0.92], [4.783, 5.836, -0.92], [4.783, 2.599, -0.92], [4.783, 0.642, -0.92], [1.594, 7.792, -0.92], [1.594, 5.836, -0.92], [1.594, 2.599, -0.92], [1.594, 0.642, -0.92], [1.594, 0.002, 0.92], [1.594, 8.433, 0.92], [1.594, 5.196, 0.92], [1.594, 3.239, 0.92], [4.783, 0.002, 0.92], [4.783, 8.433, 0.92], [4.783, 5.196, 0.92], [4.783, 3.239, 0.92], [6.377, 7.792, 1.841], [6.377, 5.836, 1.841], [6.377, 2.599, 1.841], [6.377, 0.642, 1.841], [3.188, 7.792, 1.841], [3.188, 5.836, 1.841], [3.188, 2.599, 1.841], [3.188, 0.642, 1.841], [3.188, 0.002, 3.682], [3.188, 8.433, 3.682], [3.188, 5.196, 3.682], [3.188, 3.239, 3.682], [6.377, 0.002, 3.682], [6.377, 8.433, 3.682], [6.377, 5.196, 3.682], [6.377, 3.239, 3.682], [1.594, 7.801, 4.586], [1.594, 5.843, 4.586], [1.594, 2.591, 4.587], [1.594, 0.638, 4.63], [4.782, 7.791, 4.584], [4.782, 5.835, 4.597], [4.782, 2.59, 4.585], [4.782, 0.638, 4.628], [1.594, 5.199, 6.423], [4.782, 5.188, 6.453], [4.782, 3.23, 6.408], [4.781, 8.458, 6.4], [1.594, 3.236, 6.412], [1.594, 8.462, 6.407], [4.782, 10.4, 6.504], [1.593, 10.406, 6.508], [6.374, 7.812, 7.293], [3.19, 7.812, 7.295], [3.19, 2.596, 7.318], [6.374, 2.596, 7.318], [6.372, 5.865, 7.318], [3.192, 5.864, 7.321], [3.192, 0.64, 7.481], [6.371, 0.641, 7.481], [6.35, 3.36, 9.077], [3.214, 3.354, 9.08], [6.351, 8.415, 9.128], [3.208, 8.417, 9.131], [0.269, 5.388, 9.223], [2.917, 5.385, 9.224], [0.027, 0.123, 9.59], [3.158, 0.124, 9.589], [4.781, 7.641, 10.29], [1.589, 7.737, 10.299], [1.593, 3.001, 10.3], [4.785, 3.386, 10.384], [6.316, 5.552, 11.85], [3.226, 5.553, 11.848], [6.333, 1.718, 12.118], [3.192, 1.718, 12.127], [6.346, 8.826, 12.348], [3.188, 8.826, 12.338], [1.57, 3.586, 13.364], [4.761, 3.556, 13.437], [1.58, 7.084, 13.516], [1.576, 0.169, 13.636], [4.766, 7.066, 13.523], [4.766, 0.174, 13.641], [3.169, 1.885, 15.177], [3.164, 8.973, 15.332], [3.159, 5.224, 14.954], [6.361, 1.899, 15.157], [6.362, 8.965, 15.352], [6.368, 5.224, 14.961], [1.581, 0.143, 17.0], [1.559, 7.03, 16.653], [1.584, 3.666, 16.683], [4.767, 0.142, 16.987], [4.763, 7.015, 16.656], [4.756, 3.665, 16.668], [3.179, 2.079, 18.171], [3.173, 8.49, 18.235], [3.174, 5.325, 18.108], [6.36, 2.148, 18.116], [6.33, 8.532, 18.282], [6.346, 5.348, 18.11]]}}], "notes_on_the_results": {"notes": ["in cell 1 one or more of the contact's atoms have at least four N neighbours, as in their nitride, which the mixed layer's thickness can miss; the barrier is that of this reacted interface", "in its cell the two crystals have mixed, so the interface isn't abrupt: the barrier there is that of the mixed layer found, and not of the contact's own crystal and face, and the interface energy includes the heat of that reaction, as far as this thin cell and short search let it go", "the search could add or remove atoms at the chemical potentials given, as if from a reservoir, and the interface energy includes what that gained; had the two crystals been their only source, with pure elements left over, the same cells would give 0.80 J/m², or less if those elements reacted in turn"]}, "run_times": ["structure search with the learned potential PET-MAD (171 atoms): 927 s on 16 vCPUs (AMD EPYC).", "r²SCAN relaxation in our DFT code (171 atoms): 477 s on 16 vCPUs (AMD EPYC).", "r²SCAN single point in our DFT code (171 atoms): 2,285 s on 16 vCPUs (Intel Xeon)."]}